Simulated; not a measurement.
{"property": "migration barrier of a dopant or an impurity", "host": "ZrO2", "host_structure": "monoclinic", "guest": "He", "defect": "interstitial He", "charge": 0, "unpaired_electrons": 0, "choice_of_charge": "Only this charge was tried. It needn't be the stable one at a given Fermi level.", "definition": "The highest point of the lowest path that was found on which the guest can travel without end in at least one direction, counted from the defect's lowest form (a form is a relaxed local minimum), at a fixed charge and spin. As for diffusion in equilibrium, the path needn't pass through that form, though a guest that starts there has to get out of it first. The guest may take a host atom's site while that atom stays beside it (within 3.3 Å for the lowest form, unless the path has a lower one, and about 4.7 Å on the way, or 0.3 Å more in the larger cell). It leaves out the energy to form the defect, and any trapping at others.", "method": "Plane-wave PAW DFT in our DFT code, on the host's r²SCAN lattice, with the supercell fixed and all atoms free. Forms were relaxed from many starts and joined by climbing-image elastic bands, in r²SCAN at 420 eV, in 96 sites with one mean-value k-point. The search then went on from its low forms and hops in 240 sites with the Γ point. In all it took 69 relaxations and 23 bands in r²SCAN. r²SCAN's barrier is from single points on the deciding structures, at 520 eV with one mean-value k-point. HSE06's adds to each of those the change from r²SCAN to HSE06 in the 96-site cell, where both relaxed the forms and the bands. HSE06 had no search of its own. The barrier has no spin polarisation. Single points at 420 eV, with the searches' k-points, then tested the lowest form and the highest saddle against r²SCAN's triplet and, if that lay under 2.5 eV above, against a start with opposite spins. Warnings about magnetism can come from those. There is no zero-point, thermal, spin–orbit or added dispersion term.", "known_errors": "Against measured barriers of interstitials, r²SCAN missed 13 in covalent semiconductors, mostly silicon, by 0.11 eV on average (at worst 0.75 too low); 5 of H, Li and He in TiO₂, SnO₂ and In₂O₃ by 0.42 eV on average (at worst 1.15 too low); and 10 loosely measured ones, most in nitrides, by 0.43 eV on average (at worst 1.15 too low). HSE06 did about as well. None was of a halogen or in HfO₂, ZrO₂ or Al₂O₃, and a measured barrier can include trapping or be along a harder direction. The search can miss a lower form or path. A second one, with other random starts and twice the effort, moved 3 of 97 barriers by over 0.1 eV. VASP, on the same structures, came within 0.02 eV of 18 r²SCAN barriers of closed-shell defects in hosts with a gap, on average, and 0.11 at worst.", "migration_barrier_eV": {"r2SCAN": 1.62, "HSE06": 1.54}, "r2SCAN_barrier_is_for_travel": "within the (1 0 0) plane", "directions": {"about": "These are r²SCAN's as relaxed, and those by extent count from form A. Directions and planes are in the conventional cell, and stand for their equivalents, which together may span more dimensions than one path does. All but the lowest had a lighter search, and so are upper bounds.", "r2SCAN_barriers_by_extent_of_travel_eV": {"within the (1 0 0) plane": 1.62, "in all three dimensions": 3.22}}, "path": {"about": "Structures and energies here are r²SCAN's as relaxed, before the final single points, and energies count from form A. A letter stands for all of a form's copies by symmetry, and a hop may be taken either way. Up to five of the lowest forms are listed, with those on the path. Other atoms than those named may lie well off their sites.", "forms": {"A": {"r2SCAN_energy_eV": 0.0, "is": "He between the sites. Nearest to the guest are 5 O at 2.10 to 2.29 Å, 1 Zr at 2.10 Å and 1 O at 2.57 Å."}}, "hops": [{"hop": 1, "between": ["A", "A"], "largest_moves": "He by 3.5 Å", "r2SCAN_energies_along_it_eV": [0.0, 0.13, 0.66, 1.32, 1.62, 1.48, 0.91, 0.2, 0.0], "is_the_highest": true}], "a_sequence_of_hops_that_repeats": [1], "at_the_highest_saddle": "Nearest to the guest are 4 O at 1.87 to 2.05 Å and 1 Zr at 2.03 Å."}, "r2SCAN_as_relaxed_by_sites_in_the_supercell_eV": {"96": 1.64, "240": 1.62, "96, for the larger cell's form and saddle": 1.64}, "structures": {"about": "The cells are the host's r²SCAN ones. The atoms are those within 4.5 Å of the guest, in Å from it, as r²SCAN relaxed them. The saddle needn't lie beside the lowest form.", "space_group": "P2_1/c (14)", "conventional_cell_ang": [[5.154, 0.0, 0.0], [0.0, 5.226, 0.0], [-0.872, 0.0, 5.259]], "supercell_ang": [[-3.41, 10.451, -10.518], [3.41, 10.451, 10.518], [14.59, 0.0, 5.259]], "lowest_form": ["He 0.00 0.00 0.00", "O 0.67 1.11 -1.65", "Zr -1.04 0.36 1.79", "O 1.19 -1.65 -0.63", "O -1.75 -1.17 0.38", "O 0.13 1.94 1.10", "O 0.70 -0.74 2.05", "O -2.15 1.39 0.12", "Zr 2.36 -0.08 -1.32", "Zr -0.58 2.55 -0.87", "O -1.24 -1.19 -2.25", "Zr -0.59 -2.71 -0.87", "Zr -2.84 -0.09 -1.28", "Zr 1.90 -2.26 1.33", "O 2.98 1.40 0.11", "O -1.72 1.48 -2.50", "O 0.16 -3.34 1.05", "Zr -0.15 0.38 -3.50", "O 1.58 -0.73 -3.22", "O 3.48 -1.13 0.34", "Zr 1.88 2.98 1.35", "O -0.29 1.00 3.69", "O 1.14 3.64 -0.57", "O -2.13 -1.20 3.00", "O 2.55 1.48 2.75", "O -2.61 1.48 2.76", "Zr -3.28 -2.27 1.35", "Zr 1.46 -0.09 3.97", "O -4.04 -1.61 -0.59", "O -2.17 -3.84 0.12", "O 3.03 -1.21 2.97", "O -1.69 4.10 0.35", "Zr 4.12 0.36 1.76"], "highest_saddle": ["He 0.00 0.00 0.00", "O -1.73 -0.68 -0.25", "O 1.02 -0.89 1.40", "O 0.57 1.92 0.31", "Zr -0.25 1.20 -1.62", "O 1.53 0.12 -1.35", "Zr 2.22 0.68 0.67", "Zr -0.79 -2.02 1.13", "O -1.85 2.16 -0.57", "O -1.86 -0.40 2.34", "O -0.98 -0.37 -2.89", "Zr -3.05 0.64 0.66", "O 0.85 -2.57 -2.21", "Zr -0.74 3.26 1.09", "O 0.42 -3.50 0.40", "Zr 2.60 -1.51 -1.96", "Zr -2.60 -1.54 -1.94", "O 0.88 2.67 -2.30", "O -1.91 -3.11 -0.56", "O -2.33 2.14 2.06", "O 3.76 -0.46 -0.31", "O 0.01 2.59 2.99", "O -0.02 -2.62 3.04", "Zr 1.72 -1.51 3.30", "O 3.29 2.24 -0.55", "O -3.81 0.02 -1.29", "O 0.53 0.00 4.02", "Zr -1.20 1.09 3.72", "O 3.32 -0.38 2.32", "O 2.83 2.15 2.08", "O -1.44 2.17 -3.20", "O 1.86 -0.89 -3.90", "O -2.35 -3.09 2.09", "Zr -0.32 -4.14 -1.54", "O 3.25 -3.00 -0.54"]}, "warnings_in_any_run_including_those_set_aside": {"cutoff_below_recommended": "The cutoff of 420 eV is below the recommended 700 eV.", "changed_orbitals": "An atom's p, d or f electrons moved to other orbitals or atoms between two SCF runs.", "lost_moment": "An atom or the cell lost its initial magnetic moment."}, "run_times": ["a first look at one charge, with several r²SCAN relaxations side by side, in our DFT code (97 atoms): 187 s on 16 vCPUs (AMD EPYC).", "a stretch of the search, which is many r²SCAN relaxations and elastic bands, in our DFT code, 2 runs (97 to 241 atoms): 1,202 to 3,243 s each on 16 vCPUs (AMD EPYC).", "r²SCAN single point, in our DFT code, 2 runs (97 atoms): 31 to 32 s each on 16 vCPUs (AMD EPYC).", "r²SCAN single point, at the higher cutoff and on the finer mesh, in our DFT code, 2 runs (241 atoms): 76 to 110 s each on 16 vCPUs (AMD EPYC).", "relaxations in r²SCAN and then in HSE06, in our DFT code (97 atoms): 197 s on 16 vCPUs (AMD EPYC).", "elastic bands in r²SCAN and then in HSE06, with their ends' relaxations, in our DFT code (97 atoms): 1,056 s on 16 vCPUs (AMD EPYC).", "HSE06 single point, in our DFT code (97 atoms): 198 s on 16 vCPUs (AMD EPYC).", "r²SCAN single points that test a closed shell against spin-polarised states, in our DFT code, 3 runs (97 to 241 atoms): 64 to 175 s each on 16 vCPUs (AMD EPYC)."]}